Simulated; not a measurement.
{"series": "In in the voids of amorphous mononitrides", "what_changes": "the metal", "about": "These values are gathered from the members' own records, and the series may have further members that aren't given here. A pair of members is compared in the methods that have both. The methods disagree on it if two put it in opposite orders, each by more than any stated margin, and it's otherwise too close to tell if one is within that margin. Signs are counted likewise. A percentage is null where the mean size is within the margin. Agreement between methods doesn't show that they're right.", "quantities": [{"quantity": "the mean solution energy of an extra atom that was put into a void, against its element, in eV", "methods_and_checks": ["Plane-wave PAW DFT, on paths that a learned potential proposed, in cells of 100 to 120 atoms that learned potentials quenched. The other methods are single points on them, and PBEsol's and RPBE's are scaled to their own volumes. This missed its check. It rests on three loose measurements of Cu's activation energy, with a mark of 25% on average. The last probably includes the energy of solution, and our mean top over the element is 58% under it. We found no value that we could use for amorphous Ta–N, Ta–Si–N, Ti–Si–N, W–N or a carbide. In 32 scored cases in metallic glasses the same barrier was on average 53% off, and too low in all. So these single hops' barriers and rates shouldn't be taken for those of long-range diffusion. No solution energy was checked. Sites differ, so in nitrides and carbides a case's mean solution energy has a standard error of about 0.24 eV (34% of its typical size), and its mean barrier one of 0.23 eV (18%). In other hosts those are 0.16 eV (26%) and 0.18 eV (16%)."], "members": [{"member": "amorphous TiN", "note": "3 of 4 places gave a value. Its record has doubts on 1 of 4 places.", "r²SCAN": 1.34, "PBEsol": 0.96}, {"member": "amorphous VN"}, {"member": "amorphous NbN", "note": "In 3 of 6 places it took a host atom's site. Its record has doubts on 3 of 6 places.", "PBEsol": 1.29, "RPBE": 2.05}, {"member": "amorphous MoN", "note": "In 1 of 6 places it took a host atom's site. Its record has doubts on 3 of 6 places.", "r²SCAN": 1.29, "PBEsol": 0.97, "RPBE": 1.6}, {"member": "amorphous TaN", "note": "Its record has doubts on 2 of 6 places.", "r²SCAN": 2.0, "PBEsol": 1.64, "RPBE": 2.19}, {"member": "amorphous WN", "note": "Its record has doubts on 3 of 6 places.", "r²SCAN": 1.93, "PBEsol": 1.59, "RPBE": 2.17}]}, {"quantity": "the mean barrier of the lowest single hop that was found from where it came to rest, in eV", "methods_and_checks": ["Plane-wave PAW DFT, on paths that a learned potential proposed, in cells of 100 to 120 atoms that learned potentials quenched. The other methods are single points on them, and PBEsol's and RPBE's are scaled to their own volumes. This missed its check. It rests on three loose measurements of Cu's activation energy, with a mark of 25% on average. The last probably includes the energy of solution, and our mean top over the element is 58% under it. We found no value that we could use for amorphous Ta–N, Ta–Si–N, Ti–Si–N, W–N or a carbide. In 32 scored cases in metallic glasses the same barrier was on average 53% off, and too low in all. So these single hops' barriers and rates shouldn't be taken for those of long-range diffusion. No solution energy was checked. Sites differ, so in nitrides and carbides a case's mean solution energy has a standard error of about 0.24 eV (34% of its typical size), and its mean barrier one of 0.23 eV (18%). In other hosts those are 0.16 eV (26%) and 0.18 eV (16%)."], "members": [{"member": "amorphous TiN", "note": "3 of 4 places gave a value. Its record has doubts on 1 of 4 places.", "r²SCAN": 2.34, "PBEsol": 2.34, "RPBE": 2.03}, {"member": "amorphous VN"}, {"member": "amorphous NbN", "note": "In 3 of 6 places it took a host atom's site. Its record has doubts on 3 of 6 places.", "PBEsol": 2.26, "RPBE": 2.03}, {"member": "amorphous MoN", "note": "In 1 of 6 places it took a host atom's site. Its record has doubts on 3 of 6 places.", "r²SCAN": 1.96, "PBEsol": 2.04, "RPBE": 1.82}, {"member": "amorphous TaN", "note": "5 of 6 places gave a value. Its record has doubts on 2 of 6 places.", "r²SCAN": 3.36, "PBEsol": 3.51, "RPBE": 3.06}, {"member": "amorphous WN", "note": "Its record has doubts on 3 of 6 places.", "r²SCAN": 1.78, "PBEsol": 1.77, "RPBE": 1.63}]}, {"quantity": "the mean energy at that hop's top, against the guest's element, in eV", "methods_and_checks": ["Plane-wave PAW DFT, on paths that a learned potential proposed, in cells of 100 to 120 atoms that learned potentials quenched. The other methods are single points on them, and PBEsol's and RPBE's are scaled to their own volumes. This missed its check. It rests on three loose measurements of Cu's activation energy, with a mark of 25% on average. The last probably includes the energy of solution, and our mean top over the element is 58% under it. We found no value that we could use for amorphous Ta–N, Ta–Si–N, Ti–Si–N, W–N or a carbide. In 32 scored cases in metallic glasses the same barrier was on average 53% off, and too low in all. So these single hops' barriers and rates shouldn't be taken for those of long-range diffusion. No solution energy was checked. Sites differ, so in nitrides and carbides a case's mean solution energy has a standard error of about 0.24 eV (34% of its typical size), and its mean barrier one of 0.23 eV (18%). In other hosts those are 0.16 eV (26%) and 0.18 eV (16%)."], "members": [{"member": "amorphous TiN", "note": "3 of 4 places gave a value. Its record has doubts on 1 of 4 places.", "r²SCAN": 3.67, "PBEsol": 3.3, "RPBE": 3.68}, {"member": "amorphous VN"}, {"member": "amorphous NbN", "note": "In 3 of 6 places it took a host atom's site. Its record has doubts on 3 of 6 places.", "r²SCAN": 3.89, "PBEsol": 3.56, "RPBE": 4.08}, {"member": "amorphous MoN", "note": "In 1 of 6 places it took a host atom's site. Its record has doubts on 3 of 6 places.", "r²SCAN": 3.25, "PBEsol": 3.01, "RPBE": 3.42}, {"member": "amorphous TaN", "note": "5 of 6 places gave a value. Its record has doubts on 2 of 6 places.", "r²SCAN": 5.32, "PBEsol": 5.12, "RPBE": 5.27}, {"member": "amorphous WN", "note": "Its record has doubts on 3 of 6 places.", "r²SCAN": 3.71, "PBEsol": 3.37, "RPBE": 3.8}]}]}